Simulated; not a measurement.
{"material": "amorphous SiO₂/largely crystalline HfO₂ with an oxide layer of Nb", "family": "dipole layers between amorphous silica and largely crystalline hafnia", "design": {"dopant": "Nb", "codopant": null, "share": 50}, "added_cations_1e14_per_cm2": {"Nb": 7.26}, "method": "Learned potentials made this structure. NEP89 quenched the two films, and PET-MAD relaxed them, and then, with every mass set to 25 u, melted the middle of the stack at 5000 K, held it at 3200 K for 4.5 ps, cooled it to 1400 K in 9 ps and then to 100 K, and relaxed it. r²SCAN at 500 eV (PAW, Γ point, dipole correction) then relaxed it for up to 12 steps, towards 0.12 eV/Å. Atoms tagged 0 stayed where the potentials put them, and those tagged 2 moved as one body. The undoped stacks' and crystalline oxides' values were calculated beforehand in the DFT code, with the same PAW files. A threshold shift is the vacuum step of a blank, which is the same stack with a layer of HfO₂, less this stack's.", "check_against_measurements": "This method missed its check: for six elements, differences between mean shifts were 0.32 V off, where 0.25 was allowed and predicting no change gives 0.44. That supports a large change's direction, and not its size. The other quantities are unchecked. No measured shift was compared for Nb.", "limits": "There is no silicon channel, gate metal or fixed charge, and the layer was put at the interface by hand. The potentials have no explicit long-range electrostatics. PET-MAD's energies favour large dipoles more than r²SCAN's do, so it probably exaggerates differences between layers. The slab's free faces can set its gap. The melt's height is fixed by an assumed volume for each oxide, which the added thickness mostly repeats.", "note": "This is one small glass. Its step scatters from glass to glass by 0.6 to 1.2 V, depending on the layer, so only the mean of many is a prediction. A state's shares are as the DFT code divides it among the atoms, and another division would give other shares.", "zero_of_the_shifts": "The blank only adds HfO₂ to HfO₂, which should shift nothing, yet its vacuum step lies 0.26 ± 0.05 V from that of the stack with no layer, for an unknown cause. So the zero of these shifts is unsure by about that much, and those from the blank were mostly more negative than the measured ones. This layer's mean shift is negative from the blank and positive from the stack with no layer, so the calculation doesn't show which way it moves a threshold.", "threshold_shift_of_all_cells_V": {"mean": -0.194, "standard_error": 0.054, "cells": 128, "mean_from_the_stack_with_no_layer": 0.071}, "r2SCAN": {"vacuum_step_hafnia_less_silica_eV": -1.663, "slab_gap_eV": 2.337, "highest_filled_state_shares": {"O": 0.95, "Si": 0.05, "Hf": 0.0, "Nb": 0.0}, "lowest_empty_state_shares": {"O": 0.33, "Si": 0.0, "Hf": 0.01, "Nb": 0.66}, "threshold_shift_V": 0.636, "largest_force_left_eV_per_angstrom": 0.072, "dopants": {"Nb": {"effective_coordination_number": 4.81, "oxygen_bond_angstrom": 1.918, "share_of_its_oxygens_on_Si": 0.26, "share_of_its_oxygens_on_Hf": 0.37}}, "Si_O_Si_bridges": 45, "oxygens_on_one_Si": 7, "O_O_bonds": 0}, "structure_from_the_learned_potentials": {"cell_angstrom": [10.5, 10.5, 30.0], "elements": "O Si O Si O O O O O O Si O Si O O O O Si O Si O O O Si O O Si O O O O Si Si Si O O Si O Si O O O O O O O Si Si Si O Si O Si Si O Si O O O O Si O Si Si O O O O O O Si O O Hf O O O O O O O Hf O O Hf O O Hf Hf Hf Hf O O O O O Hf O O O O O Hf O Hf Hf Hf O Hf O Hf Hf O O O Hf O Hf Hf O O O O Hf O O O O O O Hf O O Hf O O Hf O O Hf Hf O O O O Nb O O Nb O Nb Nb Nb O O O O O O O O O O O Nb O Nb O O O Nb O", "tags": "1000110001011011010110111001100111110001110011100010011110000100000001001121121222111222111222112121122121211221121121122122122221122211211222111111111111111111111111111111", "positions_angstrom": [[1.192, 2.66, 10.721], [8.499, 0.38, 6.552], [6.005, 5.307, 8.144], [9.253, 5.872, 7.087], [6.782, 2.06, 12.124], [6.985, 3.69, 9.985], [2.183, 1.842, 8.333], [8.112, 10.235, 7.995], [0.698, 2.908, 6.412], [6.257, 8.872, 9.225], [9.8, 2.844, 7.26], [9.814, 5.953, 10.659], [0.97, 1.691, 9.434], [5.594, 0.103, 7.526], [3.174, 3.536, 12.153], [7.735, 0.342, 13.502], [1.512, 9.627, 8.001], [6.407, 8.35, 10.73], [10.091, 1.973, 8.596], [9.052, 7.196, 9.949], [4.377, 4.142, 9.873], [7.318, 10.379, 5.54], [6.725, 0.8, 10.018], [4.168, 4.575, 11.422], [6.71, 9.53, 11.778], [7.854, 5.862, 6.255], [1.434, 7.113, 6.238], [8.942, 0.487, 11.24], [2.788, 8.212, 9.972], [1.994, 0.681, 5.972], [9.397, 4.352, 7.626], [10.174, 10.009, 10.992], [7.654, 9.727, 14.596], [1.586, 3.276, 12.16], [9.326, 6.098, 13.295], [5.05, 7.698, 11.282], [5.011, 2.874, 6.337], [5.503, 6.865, 6.037], [4.252, 7.87, 6.045], [7.587, 7.224, 10.662], [0.399, 9.752, 12.461], [0.819, 0.249, 10.139], [9.069, 6.907, 8.35], [4.816, 9.271, 5.329], [9.81, 8.59, 10.309], [3.312, 5.955, 11.47], [6.959, 3.561, 11.601], [2.5, 8.381, 8.393], [2.096, 2.129, 6.728], [8.59, 2.023, 6.53], [3.454, 7.563, 11.312], [5.71, 4.23, 5.756], [5.738, 3.947, 9.021], [9.651, 5.137, 12.031], [8.42, 4.093, 12.061], [7.347, 0.556, 11.679], [0.6, 4.527, 12.37], [1.685, 7.072, 7.857], [0.053, 6.23, 6.119], [9.991, 10.393, 6.246], [1.025, 9.971, 6.471], [5.66, 4.468, 12.112], [6.66, 10.376, 8.708], [6.28, 5.552, 6.543], [3.852, 8.416, 7.512], [5.303, 1.534, 5.455], [3.381, 3.003, 6.303], [5.571, 2.79, 7.882], [1.128, 8.597, 5.643], [1.389, 2.443, 13.569], [5.718, 0.02, 5.903], [2.946, 6.941, 5.552], [6.176, 9.505, 15.37], [9.803, 6.756, 20.494], [6.383, 9.21, 22.851], [4.686, 7.859, 20.757], [4.579, 0.05, 21.048], [6.381, 3.964, 22.853], [8.024, 8.205, 14.133], [8.134, 3.637, 24.663], [8.133, 8.889, 24.664], [4.631, 5.078, 23.146], [8.198, 5.293, 21.014], [10.381, 7.794, 18.509], [1.19, 9.334, 19.317], [9.882, 9.212, 22.848], [1.14, 1.195, 24.611], [8.132, 10.326, 23.138], [4.618, 4.124, 19.403], [2.921, 1.515, 20.565], [9.837, 1.395, 20.481], [9.885, 1.237, 22.657], [4.634, 1.195, 24.61], [2.879, 3.965, 22.853], [1.107, 2.551, 20.825], [4.341, 9.487, 17.038], [4.634, 10.325, 23.139], [4.507, 5.328, 21.0], [1.13, 3.635, 24.671], [1.005, 0.061, 20.953], [1.045, 7.872, 20.777], [6.382, 6.488, 22.661], [2.882, 7.741, 24.243], [7.926, 2.535, 20.381], [2.882, 2.488, 24.238], [8.301, 4.104, 19.208], [9.883, 2.491, 24.239], [3.02, 5.421, 18.819], [6.339, 3.54, 16.072], [1.128, 8.888, 24.665], [1.132, 5.076, 23.146], [2.863, 6.759, 20.527], [6.422, 5.132, 19.172], [2.885, 1.242, 22.651], [8.239, 0.112, 21.026], [4.501, 9.388, 19.325], [4.628, 3.635, 24.667], [1.125, 3.979, 19.344], [6.444, 6.727, 20.511], [9.885, 3.96, 22.852], [8.125, 1.198, 24.608], [1.259, 5.308, 20.923], [1.138, 6.448, 24.615], [1.131, 10.328, 23.138], [2.825, 0.149, 19.109], [2.887, 6.491, 22.659], [2.881, 9.216, 22.856], [9.882, 6.487, 22.661], [8.134, 6.447, 24.616], [2.946, 4.098, 15.08], [6.489, 1.096, 20.539], [6.38, 1.238, 22.652], [4.634, 8.885, 24.664], [6.383, 7.739, 24.243], [3.08, 1.546, 16.211], [4.936, 2.513, 20.503], [9.883, 7.744, 24.24], [7.158, 4.942, 14.881], [8.099, 7.751, 20.338], [6.38, 2.49, 24.236], [8.134, 5.077, 23.143], [4.632, 6.445, 24.62], [6.028, 0.138, 18.904], [2.907, 2.955, 19.16], [9.924, 5.339, 19.033], [8.3, 6.445, 14.817], [2.008, 6.618, 16.686], [9.968, 2.86, 19.02], [5.621, 7.877, 16.71], [5.712, 1.753, 15.462], [1.682, 2.51, 15.454], [4.505, 0.309, 15.674], [0.486, 7.547, 16.739], [9.718, 6.319, 16.047], [7.278, 7.202, 16.382], [2.817, 8.136, 19.011], [3.504, 10.214, 14.265], [8.751, 10.09, 15.86], [10.149, 0.284, 18.601], [0.812, 8.201, 14.807], [4.75, 4.039, 17.223], [5.756, 7.783, 18.538], [10.469, 2.179, 16.329], [2.728, 8.286, 12.589], [10.272, 0.341, 16.645], [7.596, 3.337, 17.442], [3.126, 5.035, 16.67], [4.526, 6.508, 16.155], [1.062, 9.421, 17.073], [1.028, 0.394, 15.04], [1.666, 9.404, 13.755], [1.603, 3.91, 17.099]]}, "structure_after_r2SCAN": {"cell_angstrom": [10.5, 10.5, 30.0], "elements": "O Si O Si O O O O O O Si O Si O O O O Si O Si O O O Si O O Si O O O O Si Si Si O O Si O Si O O O O O O O Si Si Si O Si O Si Si O Si O O O O Si O Si Si O O O O O O Si O O Hf O O O O O O O Hf O O Hf O O Hf Hf Hf Hf O O O O O Hf O O O O O Hf O Hf Hf Hf O Hf O Hf Hf O O O Hf O Hf Hf O O O O Hf O O O O O O Hf O O Hf O O Hf O O Hf Hf O O O O Nb O O Nb O Nb Nb Nb O O O O O O O O O O O Nb O Nb O O O Nb O", "tags": "1000110001011011010110111001100111110001110011100010011110000100000001001121121222111222111222112121122121211221121121122122122221122211211222111111111111111111111111111111", "positions_angstrom": [[1.209, 2.654, 10.694], [8.499, 0.38, 6.552], [6.005, 5.307, 8.144], [9.253, 5.872, 7.087], [6.79, 2.053, 12.11], [6.995, 3.684, 9.968], [2.183, 1.842, 8.333], [8.112, 10.235, 7.995], [0.698, 2.908, 6.412], [6.273, 8.866, 9.22], [9.8, 2.844, 7.26], [9.849, 5.906, 10.599], [0.971, 1.682, 9.422], [5.594, 0.103, 7.526], [3.205, 3.491, 12.148], [7.762, 0.319, 13.451], [1.512, 9.627, 8.001], [6.422, 8.33, 10.72], [10.091, 1.973, 8.596], [9.074, 7.17, 9.943], [4.38, 4.118, 9.87], [7.318, 10.379, 5.54], [6.708, 0.8, 10.014], [4.188, 4.539, 11.42], [6.689, 9.526, 11.758], [7.854, 5.862, 6.255], [1.434, 7.113, 6.238], [8.935, 0.459, 11.187], [2.807, 8.19, 9.966], [1.994, 0.681, 5.972], [9.397, 4.352, 7.626], [10.174, 9.992, 10.953], [7.65, 9.646, 14.486], [1.615, 3.233, 12.137], [9.366, 6.093, 13.19], [5.071, 7.66, 11.269], [5.011, 2.874, 6.337], [5.503, 6.865, 6.037], [4.252, 7.87, 6.045], [7.613, 7.214, 10.665], [0.388, 9.728, 12.424], [0.826, 0.241, 10.125], [9.069, 6.907, 8.35], [4.816, 9.271, 5.329], [9.836, 8.56, 10.289], [3.331, 5.916, 11.464], [6.987, 3.547, 11.579], [2.5, 8.381, 8.393], [2.096, 2.129, 6.728], [8.59, 2.023, 6.53], [3.477, 7.518, 11.286], [5.71, 4.23, 5.756], [5.738, 3.947, 9.021], [9.699, 5.09, 11.971], [8.469, 4.044, 12.012], [7.349, 0.546, 11.654], [0.637, 4.489, 12.36], [1.685, 7.072, 7.857], [0.053, 6.23, 6.119], [9.991, 10.393, 6.246], [1.025, 9.971, 6.471], [5.686, 4.453, 12.096], [6.66, 10.376, 8.708], [6.28, 5.552, 6.543], [3.852, 8.416, 7.512], [5.303, 1.534, 5.455], [3.381, 3.003, 6.303], [5.571, 2.79, 7.882], [1.128, 8.597, 5.643], [1.394, 2.337, 13.496], [5.718, 0.02, 5.903], [2.946, 6.941, 5.552], [6.167, 9.436, 15.243], [9.809, 6.59, 20.311], [6.4, 9.034, 22.667], [4.702, 7.693, 20.58], [4.597, -0.12, 20.865], [6.398, 3.787, 22.669], [7.986, 8.144, 13.955], [8.151, 3.461, 24.48], [8.15, 8.713, 24.48], [4.648, 4.902, 22.962], [8.229, 5.117, 20.823], [10.344, 7.669, 18.375], [1.192, 9.172, 19.17], [9.899, 9.036, 22.664], [1.157, 1.019, 24.427], [8.149, 10.15, 22.954], [4.643, 3.965, 19.22], [2.944, 1.364, 20.386], [9.84, 1.241, 20.314], [9.902, 1.061, 22.473], [4.651, 1.019, 24.426], [2.897, 3.788, 22.669], [1.129, 2.383, 20.641], [4.289, 9.374, 16.867], [4.651, 10.149, 22.955], [4.52, 5.152, 20.819], [1.148, 3.459, 24.487], [1.015, -0.106, 20.793], [1.057, 7.697, 20.614], [6.4, 6.312, 22.477], [2.899, 7.565, 24.059], [7.902, 2.362, 20.131], [2.899, 2.312, 24.054], [8.32, 3.957, 19.002], [9.9, 2.315, 24.055], [3.065, 5.278, 18.628], [6.341, 3.458, 15.855], [1.145, 8.712, 24.481], [1.149, 4.9, 22.962], [2.875, 6.592, 20.353], [6.439, 4.973, 19.0], [2.902, 1.065, 22.467], [8.25, -0.046, 20.848], [4.498, 9.23, 19.15], [4.645, 3.459, 24.483], [1.132, 3.813, 19.165], [6.449, 6.554, 20.338], [9.903, 3.784, 22.668], [8.142, 1.022, 24.424], [1.281, 5.14, 20.738], [1.156, 6.272, 24.431], [1.148, 10.152, 22.954], [2.827, -0.003, 18.945], [2.904, 6.315, 22.475], [2.898, 9.04, 22.672], [9.899, 6.311, 22.477], [8.151, 6.271, 24.432], [2.954, 3.971, 14.957], [6.501, 0.915, 20.351], [6.398, 1.062, 22.468], [4.651, 8.709, 24.48], [6.4, 7.563, 24.059], [3.109, 1.461, 16.146], [4.961, 2.34, 20.297], [9.9, 7.567, 24.056], [7.136, 4.865, 14.663], [8.096, 7.581, 20.164], [6.398, 2.314, 24.052], [8.151, 4.901, 22.96], [4.65, 6.269, 24.436], [6.042, -0.048, 18.706], [2.928, 2.811, 18.99], [9.946, 5.188, 18.834], [8.248, 6.385, 14.651], [1.935, 6.456, 16.562], [9.974, 2.711, 18.864], [5.557, 7.786, 16.525], [5.711, 1.664, 15.303], [1.697, 2.396, 15.383], [4.513, 0.228, 15.531], [0.437, 7.423, 16.595], [9.635, 6.236, 15.916], [7.215, 7.119, 16.192], [2.818, 7.977, 18.85], [3.505, 10.199, 14.118], [8.756, 9.934, 15.75], [10.15, 0.143, 18.484], [0.803, 8.097, 14.696], [4.792, 3.95, 17.045], [5.716, 7.61, 18.336], [10.454, 2.045, 16.238], [2.74, 8.225, 12.559], [10.261, 0.217, 16.541], [7.621, 3.275, 17.199], [3.149, 4.947, 16.522], [4.449, 6.422, 15.933], [1.043, 9.283, 16.945], [1.082, 0.298, 14.994], [1.658, 9.34, 13.684], [1.612, 3.779, 16.953]]}, "run_times": ["melt and quench of 2 cells with the learned potential PET-MAD, 64 runs (172 atoms): 2,460 to 5,323 s each on 4 vCPUs (AMD EPYC, Intel Xeon).", "r²SCAN relaxation, 128 runs (172 atoms): 103 to 619 s each on 16 vCPUs (AMD EPYC, Intel Xeon).", "HSE06 single point, 4 runs (172 atoms): 422 to 573 s each on 16 vCPUs (AMD EPYC)."]}